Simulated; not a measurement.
{"formula": "ZrZnAl2", "space_group": "P4/mmm", "property": "orbital make-up of the electronic states", "method": {"name": "r²SCAN, with Löwdin's projections of the states", "program": "our DFT code", "known_error": "In our tests on 61 crystals, our DFT code and VASP agreed within 0.05 eV on a centre and 1 point on a share nine times in ten, but another choice of orbitals often changes a share by 10 to 60% of itself, and typically moves a centre by 0.1 eV, or by 0.3 for an early metal's d and 0.7 for a metal's p."}, "notes": ["Our DFT code projects the states on free atoms' orbitals, made orthogonal by Löwdin's method, and our own script averages over energy, so counts and shares are approximate.", "A shell's centre is the mean energy of the middle 80% of its filled states, over all its element's atoms, and its marks are the means around their 10% and 90% points. Its count includes its share of the bonds, so a formally empty shell has one too.", "In our tests against measurement (in arXiv:1505.05245 and arXiv:2007.11150), r²SCAN put the d states of Zn and Cd 1.6 to 3.2 eV too high.", "Energies are from the Fermi level, and states are counted down to −17 eV. A shell may have gaps between its marks, so its centre is a mean and needn't be a level. Weight in a distant band can pull a mark far out, and the centre too.", "Densities of states are of both spins, and are converged to about 5%, except beside narrow peaks and in dips. Those at the Fermi level are averaged over about 0.1 eV, so beside a steep edge they take in its tail.", "The rest of the states lies in shells that aren't named, such as most elements' outer s, or in no orbital, as between the atoms. Most metals' empty p shells aren't projected on, so their neighbours' counts and shares take in part of that weight."], "values": {"filled_shells": {"Zr 4d": {"electrons_per_atom": 3.7, "centre_eV": -2.32, "lower_mark_eV": -5.6, "upper_mark_eV": -0.6}, "Zn 3d": {"electrons_per_atom": 9.9, "centre_eV": -7.65, "lower_mark_eV": -7.9, "upper_mark_eV": -7.4}, "Al 3p": {"electrons_per_atom": 2.4, "centre_eV": -3.54, "lower_mark_eV": -7.6, "upper_mark_eV": -1.2}}, "states_at_the_fermi_level_per_eV_per_atom": 0.23, "mean_states_per_eV_per_atom_in_ranges_from_the_fermi_level": {"−1.5 to 0 eV": 0.33, "−0.3 to 0 eV": 0.26, "0 to 0.3 eV": 0.21, "0 to 1.5 eV": 0.35}, "shares_at_the_fermi_level_percent": {"Zr 4d": 57, "Al 3p": 28, "Zn 3d": 1, "the rest": 14}, "states_at_the_fermi_level_per_eV_per_atom_of_its_element": {"Zr 4d": 0.53, "Zn 3d": 0.01, "Al 3p": 0.13}}, "structure": {"cell": {"a": 4.077, "c": 4.021}, "sites": [["Zr", "1a", 0, 0, 0], ["Zn", "1c", 0.5, 0.5, 0], ["Al", "2e", 0, 0.5, 0.5]], "relaxed_in": "r²SCAN", "starting_structure": "a calculated one from the Materials Project"}, "ground_state": {"method": "r²SCAN", "program": "our DFT code", "energy_above_hull_meV_per_atom": 0, "magnetic_order": "none"}, "notes_on_the_results": {"notes": ["Within 1.5 eV of the Fermi level the density of states, per eV and atom and averaged over about 0.1 eV, is highest (0.60) at the lower end of that range. Within 1.5 eV of the Fermi level it is lowest (0.16) at +0.35 eV."]}, "run_times": {"this_property": ["Our DFT code, r²SCAN single point with density of states (4 atoms, 9×9×9 k-mesh, 16×16×16 k-mesh for the density of states): 18 s on 4 vCPUs (AMD EPYC)."]}}